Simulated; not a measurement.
{"formula": "Ce3CuSnS7", "space_group": "P6_3", "property": "band gap and magnetic moments under pressure", "method": {"name": "r²SCAN, from cells of slightly less and more volume with the shape and atoms relaxed, at 0 K", "program": "dft", "known_error": "In our tests of r²SCAN on nine mostly stiff crystals without moments, the gap's dE/d ln V was on average 1.0 eV from the measured one and its dE/dP 7 meV per GPa, though a soft crystal's error per GPa can be many times that, and those tests say nothing of a magnet's slopes."}, "notes": ["The slopes leave out spin–orbit coupling, which can change them.", "The remaining notes are on the crystal's structure and ground state.", "r²SCAN leaves the 4f electron of trivalent Ce at the Fermi level, which can make an insulator a metal. A partly filled 4f shell has several states in r²SCAN, and a calculation can end in one that is up to 0.1 eV per atom above the lowest.", "r²SCAN can choose the wrong magnetic order, or give one to a crystal that really has none."], "caution": "Some of these results are doubtful; see the notes after them.", "structure": {"cell": {"a": 10.198, "c": 6.165}, "sites": [["Ce", "6c", 0.1392, 0.3579, 0], ["Cu", "2a", 0, 0, 0.0661], ["Sn", "2b", "1/3", "2/3", 0.4273], ["S", "2b", "1/3", "2/3", 0.8114], ["S", "6c", 0.089, 0.5713, 0.261], ["S", "6c", 0.0998, 0.2509, 0.5462]], "relaxed_in": "r²SCAN", "starting_structure": "a calculated one from the Materials Project"}, "values": {"gap_slope_with_pressure_meV_per_GPa": -5.4, "gap_slope_with_log_volume_eV": 0.27, "least_direct_gap_slope_with_log_volume_eV": 0.17, "log_moment_slope_with_log_volume": 0.11, "hydrostatic_bulk_modulus_GPa": 51.0}, "ground_state": {"method": "r²SCAN", "program": "dft", "energy_above_hull_meV_per_atom": 0, "band_gap_eV": 0.85, "band_gap_with_spin_orbit_eV": 0.82, "magnetic_order": "ferromagnetic", "kind_of_order_is_decided_in_this_method": false}, "notes_on_the_results": {"notes": ["With 2% less and more volume (steps of 0.02 in ln V), and the shape and atoms relaxed, in the same magnetic order, the pressure changes by +1.11 and −0.93 GPa, which is a bulk modulus of 51.0 GPa. Each 1% of volume changes a by 0.08% and c by 0.83%.", "The r²SCAN gap changes by −6 meV when squeezed and by +5 meV when stretched, so dE/d ln V is 0.27 eV and dE/dP is −5.4 meV per GPa.", "The least direct gap changes by −4 meV when squeezed and by +3 meV when stretched, so its dE/d ln V is 0.17 eV and its dE/dP is −3.2 meV per GPa.", "The integral of the spin density's size, which is 0.28 μB per atom, changes by −0.21% when squeezed and by +0.23% when stretched, so d ln m/d ln V is 0.11. The net moment doesn't change.", "A slope of under 1 eV in the volume is within the method's error, so even its sign is unsure.", "The remaining notes are on the crystal's structure and ground state.", "The magnetic order is undecided, since the lowest states are too close to rank with confidence.", "Beside the open 4f shell of trivalent Ce, the gap in r²SCAN usually opens at the 4f levels, and one of this size was typically a third of HSE06's in our tests."]}, "run_times": {"this_property": ["r²SCAN relaxation in a fixed cell, with its SCF unconverged, 7 runs (24 atoms, 96 k-points, spin-polarised): 5.9 to 7.5 min each on 16 vCPUs (AMD EPYC), summing to 45 min.", "r²SCAN relaxation in a fixed cell, 7 runs (24 atoms, 96 k-points, spin-polarised): from 20 min (4 steps) to 40 min (6 steps) on 16 vCPUs (AMD EPYC), summing to 3.5 h.", "r²SCAN single point with band energies, 3 runs (24 atoms, 96 k-points, spin-polarised): from 15 min (bands at 33 k-points) to 17 min (bands at 34 k-points) on 16 vCPUs (AMD EPYC), summing to 49 min.", "Together these used 81 vCPU-hours."]}}